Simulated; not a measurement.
{"formula": "Ag2GaSnTe4", "space_group": "Fmm2", "property": "optical response and colour of a metal", "method": {"name": "r²SCAN+rVV10", "program": "dft", "known_error": "In our tests on 21 metals, its reflectance near 633 nm missed the measured one by 4 percentage points in the median, but by 19 to 28 in copper, TiN and AuAl₂, and in an earlier test by 38 in VN."}, "notes": ["The spectrum is that of independent particles, without local fields or spin–orbit coupling. The free electrons' damping isn't calculated, but taken as 0.1 eV. The transitions between bands are smeared by 0.1 eV, and their lifetimes, which would smooth peaks and dips, are left out.", "A reflectance is a flat surface's at normal incidence, and the colour is that of its mirror reflection in daylight. They and ε are means over polarisations. The film is free-standing and has that mean ε, and the sunlight is AM1.5G. The sphere is far smaller than the wavelength, and a value for a range is a mean over photon energy. The dip is the lowest clear local minimum from 390 to 750 nm, and its place is only rough.", "The lowest plasmon is taken as the first energy at which ε₁ rises through zero with an ε₂ under 2, or under 5 if that zero is sharp. The strongest peak of energy loss can lie far higher. Over 8 eV ε₁ often grazes zero, so the plasmon can be many eV wide, and another zero could have counted. Its energy hasn't been tested against measurement."], "caution": "Some of these results are doubtful; see the notes after them.", "structure": {"cell": {"a": 8.766, "b": 9.459, "c": 12.51}, "sites": [["Ag", "8b", 0.25, 0.25, 0], ["Ga", "4a", 0, 0, 0.242], ["Sn", "4a", 0, 0, 0.7579], ["Te", "8c", 0, 0.2236, 0.3656], ["Te", "8d", 0.2395, 0, 0.1133]], "relaxed_in": "r²SCAN+rVV10", "starting_structure": "a calculated one from the Alexandria database"}, "values": {"unscreened_plasma_energy_of_free_electrons_eV": 2.42, "least_unscreened_plasma_energy_over_polarisations_eV": 0.77, "polarisation_of_plasmon_and_onset": "along b", "lowest_plasmon_eV": 13.59, "interband_onset_eV": 0.63, "reflectance_percent": {"450 nm": 30, "550 nm": 27, "633 nm": 25, "650 nm": 25}, "permittivity_at_633_nm": {"ε1": 7.4, "ε2": 3.7}, "dip_in_reflectance": {"wavelength_nm": 670, "reflectance_percent": 25}, "interband_ε2": {"0.5 eV": 0.99, "0.75 eV": 2.1, "1 eV": 5.3, "1.25 eV": 5.9, "1.5 eV": 4.9, "2 eV": 3.6, "3 eV": 6.8, "5 eV": 9.4}, "colour_CIELAB": {"L*": 59, "a*": -1, "b*": -5, "C*": 5}, "sunlight_absorbed_by_an_opaque_piece_percent": 68, "daylight_through_a_10_nm_film_percent": 60, "width_of_hyperbolic_range_eV": 0.57, "absorption_of_a_small_sphere_in_water_um2_per_um3": {"400 to 700 nm": 7.5, "700 to 1350 nm": 7.5}, "mean_interband_ε2_from_800_to_2500_nm": 4.1}, "ground_state": {"method": "r²SCAN+rVV10", "program": "dft", "energy_above_hull_meV_per_atom": 85, "magnetic_order": "none"}, "notes_on_the_results": {"notes": ["The free electrons' plasma energy is 2.42 eV (1.1 along a, 4.0 along b and 0.8 along c). The plasmon is given for light polarised along b, where the crystal conducts best. That polarisation's ε₁ first rises through zero at 1.33 eV, but with an ε₂ of 6.4 that is too damped to count as a plasmon. The lowest zero that is sharp, or has little loss, is the plasmon at 13.59 eV.", "Up to 8 eV, the mean ε₂ of the transitions between bands has local peaks of 6.1 at 1.2 eV and 13 at 4.1 eV. For light polarised along b, the ε₂ of the transitions between bands first reaches 1 at 0.63 eV. A clear window, in which it stays under 1 just above the plasmon, is looked for only where the plasmon lies under 5 eV.", "At 633 nm, depending on the polarisation, it reflects 26% along a, 23% along b and 27% along c, a contrast of 4 points.", "Between 0.5 and 5 eV, a small sphere of it in water absorbs with its most prominent peak at 1.42 eV, where its cross-section for each volume is 8.8 μm² per μm³ and ε is 0.73 + 5.6i for the polarisation that absorbs most. By 5 eV that cross-section has risen further, to 51. The sphere's plasmon needs ε₁ near −3.5 and a small ε₂.", "From 0.3 eV, the lowest energy that is looked at, to 0.87 eV the crystal is hyperbolic: ε₁ is negative for one polarisation and positive for another, and in both larger in size than ε₂. The loss matters least at 0.53 eV, where ε is 8.8 + 3.4i along a, −42 + 11i along b and 11 + 0.80i along c. Its upper end is set by the negative ε₁, and just beyond it ε is −5.6 + 5.6i along b.", "r²SCAN+rVV10 puts the filled d bands of Ag too high, so any transitions from them begin too low, in a true metal by some tenths of an eV. Its free electrons move almost only along one direction. Such a metal often opens a gap by a Peierls distortion, which needs a larger cell or less symmetry than the relaxation allows."]}, "run_times": {"this_property": ["r²SCAN+rVV10 single point with independent-particle optics (8 atoms, 245 k-points, 135 bands, k·p interpolation between the k-points): 1.8 min on 4 vCPUs (AMD EPYC)."]}}